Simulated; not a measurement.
{"formula": "HfSi2", "space_group": "Cmcm", "property": "relaxed structure and formation energy", "method": {"name": "r²SCAN", "program": "dft", "known_error": "On alloys and other crystals with few anions or none in our tests, it missed measured formation enthalpies by 0.05 eV per atom and volumes by 1.5% on average."}, "notes": ["A learned potential took the relaxation's first steps, and DFT finished it. No distortion of lower symmetry was looked for, except any that an order of spins or orbitals brings, so the crystal may be unstable against one.", "The values with spin–orbit coupling rest on a further run, with no atom moved. All the others leave it out.", "The hull is built from a list of measured and predicted phases of these elements, in the same method. Most of those were relaxed by a learned potential and then loosely by DFT, which in a few left the potential's cell as it was.", "In our tests the cohesive energies of 22 transition metals missed by 0.4 eV per atom on average, and a compound carries its elements' errors in proportion.", "The states at the Fermi level are averaged over about 0.1 eV.", "A label such as Si1 counts that element's sites, in the structure's order.", "The formation energy is relative to hcp Hf and diamond Si."], "values": {"formation_energy_eV_per_atom": -0.562, "energy_above_hull_meV_per_atom": 10, "cohesive_energy_eV_per_atom": 5.79, "band_gap_eV": 0.0, "states_at_fermi_level_per_eV_per_atom": 0.21, "unenhanced_sommerfeld_coefficient_mJ_per_K2_per_mol_of_atoms": 0.5, "density_g_per_cm3": 8.02, "volume_Å3_per_atom": 16.19, "magnetic_order": "none", "formation_energy_with_spin_orbit_eV_per_atom": -0.561, "band_gap_with_spin_orbit_eV": 0.0, "states_at_fermi_level_with_spin_orbit_per_eV_per_atom": 0.22, "dimensions_of_bonding": 3, "is_polar": false, "nearest_neighbours_Å": {"Si–Si": 2.39, "Hf–Si": 2.69}, "neighbours": {"Hf": "10 Si at 2.69 to 2.95 Å and 6 Hf (2 at 3.59, 2 at 3.64 and 2 at 3.65 Å)", "Si1": "2 Si at 2.39 Å (99° apart) and 6 Hf (4 at 2.69 and 2 at 2.95 Å)", "Si2": "4 Si at 2.58 Å and 4 Hf (2 at 2.78 and 2 at 2.79 Å)"}, "lowest_mixture_of_other_formulas": [{"formula": "HfSi", "space_group": "Pnma", "share_of_atoms": 0.667, "formation_energy_eV_per_atom": -0.857, "structure_is_from": "the Materials Project"}, {"formula": "Si", "share_of_atoms": 0.333}], "energy_above_that_mixture_meV_per_atom": 10}, "measured": ["Measured at an unlisted temperature: a = 3.672 Å, b = 14.570 Å and c = 3.641 Å (Russian Metallurgy, page 128, 1969; COD 1538646). The relaxed volume is 0.2% smaller. In the measured cell, the relaxed fractional coordinates put every atom within 0.09 Å of its measured place.", "Measured: band gap 0 eV (metallic, no gap).", "Measured: density 8030 kg/m³, or 8.03 g/cm³ (C49).", "Measured: density 8030 kg/m³ (C49).", "Measured: density 8.03 g/cm³ (orthorhombic, theoretical (X-ray) density).", "Measured: volume 16.23 Å³/atom (diffraction)."], "structure": {"cell": {"a": 3.652, "b": 14.605, "c": 3.643}, "sites": [["Hf", "4c", 0, 0.1058, 0.25], ["Si", "4c", 0, 0.4469, 0.25], ["Si", "4c", 0, 0.7498, 0.25]], "relaxed_in": "r²SCAN", "before_relaxation": {"source": "a measured one from the Crystallography Open Database", "space_group": "Cmcm", "cell": {"a": 3.672, "b": 14.57, "c": 3.641}, "sites": [["Hf", "4c", 0, 0.106, 0.25], ["Si", "4c", 0, 0.441, 0.25], ["Si", "4c", 0, 0.75, 0.25]]}}, "notes_on_the_results": {"notes": ["Learned potentials relaxed some other structures of this formula and put them higher, and DFT didn't calculate them. The nearest are in space groups Fddd and P6_222, and are estimated to lie about 90 and 105 meV per atom higher.", "The relaxed crystal is itself among the listed phases, one from the Materials Project, and the Materials Project or the COD lists a sample in its space group.", "No lower state came from starting with parallel spins.", "Its electrons could fill whole bands, but these overlap the next by at least 1.14 eV."]}, "run_times": {"relaxation_and_ground_state": ["r²SCAN single point, 5 runs (6 atoms): from 8 s (320 k-points, light settings) to 30 s (320 k-points, spin-polarised, light settings) on 4 vCPUs, summing to 94 s.", "r²SCAN relaxation (6 atoms, 384 k-points, 6 steps): 32 s on 4 vCPUs (AMD EPYC).", "r²SCAN single point with band energies (6 atoms, 448 k-points, bands at 369 k-points): 16 s on 16 vCPUs (Intel Xeon).", "r²SCAN single point with density of states (6 atoms, 196 k-points, 1,568-point k-mesh for the density of states): 12 s on 4 vCPUs (AMD EPYC).", "r²SCAN+SOC single point with density of states (6 atoms, 196 k-points, 1,568-point k-mesh for the density of states): 59 s on 16 vCPUs (AMD EPYC).", "Together these used 29 vCPU-minutes."]}}